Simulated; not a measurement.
{"formula": "Nb2Ni3Al", "space_group": "P6_3/mmc", "property": "relaxed structure and formation energy", "method": {"name": "r²SCAN", "program": "dft", "known_error": "On magnetic metals in our tests, it missed measured formation enthalpies by 0.08 eV per atom and volumes by 2% on average. Its competing phases and elements may have used any of our builds. Put on one zero, their energies agreed within 0.13 meV per atom in nine of ten, but about one magnetic run in fifty ended in another state."}, "notes": ["A learned potential took the relaxation's first steps, and DFT finished it. No distortion of lower symmetry was looked for, except any that an order of spins or orbitals brings, so the crystal may be unstable against one.", "The hull is built from a list of measured and predicted phases of these elements, in the same method. Most of those were relaxed by a learned potential and then loosely by DFT, which in a few left the potential's cell as it was.", "In our tests the cohesive energies of 22 transition metals missed by 0.4 eV per atom on average, and a compound carries its elements' errors in proportion.", "The states at the Fermi level are averaged over about 0.1 eV.", "The formation energy is relative to bcc Nb, ferromagnetic fcc Ni and fcc Al.", "Our list of phases has no other structure of this formula, so none was compared.", "r²SCAN can give a metal moments that are too large, or that the real one lacks, and can choose the wrong order."], "values": {"formation_energy_eV_per_atom": -0.369, "energy_above_hull_meV_per_atom": 17, "cohesive_energy_eV_per_atom": 5.44, "band_gap_eV": 0.0, "states_at_fermi_level_per_eV_per_atom": 0.94, "unenhanced_sommerfeld_coefficient_mJ_per_K2_per_mol_of_atoms": 2.22, "density_g_per_cm3": 8.06, "volume_Å3_per_atom": 13.35, "magnetic_order": "ferromagnetic", "kind_of_order_is_decided_in_this_method": true, "net_moment_μB_per_formula_unit": 2.53, "dimensions_of_bonding": 3, "is_polar": false, "nearest_neighbours_Å": {"Ni–Ni": 2.38, "Ni–Al": 2.42, "Nb–Ni": 2.8}, "neighbours": {"Nb": "9 Ni (3 at 2.80 and 6 at 2.83 Å), 4 Nb (1 at 2.85 and 3 at 3.00 Å) and 3 Al at 2.87 Å", "Ni": "4 Ni (2 at 2.38 and 2 at 2.51 Å), 2 Al at 2.42 Å and 6 Nb (2 at 2.80 and 4 at 2.83 Å) [icosahedron]", "Al": "6 Ni at 2.42 Å and 6 Nb at 2.87 Å [icosahedron]"}, "shortest_distances_of_other_pairs_Å": {"Al–Al": 3.87}, "lowest_mixture_of_other_formulas": [{"formula": "Ni2NbAl", "space_group": "P6_3/mmc", "share_of_atoms": 0.667, "formation_energy_eV_per_atom": -0.47, "structure_is_from": "Alexandria"}, {"formula": "Nb7Ni6", "space_group": "R-3m", "share_of_atoms": 0.289, "formation_energy_eV_per_atom": -0.21, "structure_is_from": "the Materials Project"}, {"formula": "NbNi3", "space_group": "Pmmn", "share_of_atoms": 0.044, "formation_energy_eV_per_atom": -0.281, "structure_is_from": "the Materials Project"}], "energy_above_that_mixture_meV_per_atom": 17}, "structure": {"cell": {"a": 4.891, "c": 7.734}, "sites": [["Nb", "4f", "1/3", "2/3", 0.0658], ["Ni", "6h", 0.8289, 0.6578, 0.25], ["Al", "2a", 0, 0, 0]], "relaxed_in": "r²SCAN", "before_relaxation": {"source": "a calculated one from the Alexandria database", "space_group": "P6_3/mmc", "cell": {"a": 4.931, "c": 7.766}, "sites": [["Nb", "4f", "1/3", "2/3", 0.0589], ["Ni", "6h", 0.8284, 0.6568, 0.25], ["Al", "2a", 0, 0, 0]]}}, "notes_on_the_results": {"notes": ["The relaxed crystal is itself among the listed phases, one from Alexandria."]}, "run_times": {"relaxation_and_ground_state": ["The learned potential PET-OMat, first guess at the structure, which DFT may not use (12 atoms): 9 s on 4 vCPUs (Intel Xeon).", "r²SCAN single point, 6 runs (12 atoms): from 9 s (320 k-points, light settings) to 28 s (320 k-points, spin-polarised, light settings) on 4 vCPUs (AMD EPYC), summing to 1.7 min.", "r²SCAN single point, 8 runs (spin-polarised): from 13 s (12 atoms, 700 k-points) to 28 s (24 atoms, 160 k-points, light settings) on 16 vCPUs (AMD EPYC), summing to 2.6 min.", "r²SCAN relaxation, 2 runs (12 atoms, spin-polarised): 16 s (320 k-points, 6 steps) and 25 s (700 k-points, 4 steps) on 16 vCPUs (AMD EPYC).", "r²SCAN single point with band energies (12 atoms, 700 k-points, bands at 138 k-points, spin-polarised): 22 s on 16 vCPUs (AMD EPYC).", "Together these used 67 vCPU-minutes."]}}